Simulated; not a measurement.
{"formula": "Ca2Bi4Ti5O18", "space_group": "Aea2", "property": "relaxed structure and formation energy", "method": {"name": "r²SCAN", "program": "dft", "known_error": "On oxides and halides in our tests, it missed measured formation enthalpies by 0.07 eV per atom and volumes by 1% on average. Its competing phases and elements may have used any of our builds. Put on one zero, their energies agreed within 0.13 meV per atom in nine of ten, but about one magnetic run in fifty ended in another state."}, "notes": ["The values with spin–orbit coupling rest on a further run, with no atom moved. All the others leave it out. In our tests on four compounds of Pb, formation energies lay 0.12 eV per atom below measured enthalpies on average without the coupling, and 0.03 below with it.", "The hull is built from a list of measured and predicted phases of these elements, in the same method. Most of those were relaxed by a learned potential and then loosely by DFT, which in a few left the potential's cell as it was.", "In our tests the cohesive energies of 22 transition metals missed by 0.4 eV per atom on average, and a compound carries its elements' errors in proportion.", "Without spin–orbit coupling, which lowers free atoms of Tl, Pb, Bi and Po, the cohesive energy is too high.", "A label such as Bi1 counts that element's sites, in the structure's order.", "Our list of phases has no other structure of this formula, so none was compared.", "The relaxed crystal is itself among the listed phases, one from the Materials Project.", "With spin–orbit coupling a gap in r²SCAN is usually too narrow, so it needn't be nearer the real one than the gap without."], "caution": "Some of these results are doubtful; see the notes after them.", "values": {"formation_energy_eV_per_atom": -2.689, "energy_above_hull_meV_per_atom": 3, "cohesive_energy_eV_per_atom": 5.72, "band_gap_eV": 2.88, "gap_is_direct": false, "least_direct_gap_eV": 2.91, "density_g_per_cm3": 6.68, "volume_Å3_per_atom": 12.37, "magnetic_order": "none", "formation_energy_with_spin_orbit_eV_per_atom": -2.622, "band_gap_with_spin_orbit_eV": 2.75, "least_direct_gap_with_spin_orbit_eV": 2.78, "dimensions_of_bonding": 3, "is_polar": true, "nearest_neighbours_Å": {"Ti–O": 1.76, "Bi–O": 2.19, "Ca–O": 2.34}, "neighbours": {"Ca": "11 O (7 at 2.34 to 2.57 and 4 at 2.92 to 3.12 Å) [1 more O at 3.28 Å]", "Bi1 and Bi2": "6 O at 2.19 to 2.56 Å [more O from 3.04 Å]", "Ti1 and Ti3": "6 O at 1.84 to 2.11 Å [TiO₆ octahedron, uneven bonds, angles 82 to 101°]", "Ti2": "6 O (5 at 1.76 to 2.07 and 1 at 2.39 Å) [TiO₆ octahedron, uneven bonds, angles 75 to 104°]", "O1": "2 Ti at 2.00 and 2.39 Å and 2 Bi at 2.26 and 2.41 Å", "O2": "1 Ti at 1.76 Å and 2 Bi at 2.52 and 2.54 Å", "O3 and O7": "2 Ti at 1.86 to 2.05 Å (151 to 160° apart) and 4 Ca (2 at 2.34 to 2.57 and 2 at 2.92 to 3.12 Å)", "O4": "2 Ti at 1.86 and 2.09 Å (148° apart), 1 Bi at 2.39 Å and 1 Ca at 2.57 Å", "O5": "2 Ti at 1.84 and 2.11 Å (160° apart) and 2 Ca at 2.39 and 2.51 Å", "O6": "2 Ti at 1.90 and 2.03 Å (159° apart) and 1 Bi at 2.34 Å", "O8": "4 Bi at 2.19 to 2.50 Å", "O9": "2 Ti at 1.94 and 2.07 Å (147° apart) and 2 Bi at 2.33 and 2.56 Å"}, "shortest_distances_of_other_pairs_Å": {"Bi–Ti": 3.2, "Ca–Ti": 3.22, "Bi–Bi": 3.68, "Ti–Ti": 3.77, "Ca–Ca": 3.78}, "lowest_mixture_of_other_formulas": [{"formula": "CaBi4Ti4O15", "space_group": "Cmc2_1", "share_of_atoms": 0.828, "formation_energy_eV_per_atom": -2.535, "structure_is_by_analogy": true}, {"formula": "CaTiO3", "space_group": "Pnma", "share_of_atoms": 0.172, "formation_energy_eV_per_atom": -3.447, "structure_is_from": "the Materials Project"}], "energy_above_that_mixture_meV_per_atom": 3}, "structure": {"cell": {"a": 5.425, "b": 48.418, "c": 5.462}, "sites": [["Ca", "8b", 0.0095, 0.0397, 0], ["Bi", "8b", 0.0057, 0.1246, 0.0318], ["Bi", "8b", 0.0225, 0.2763, 0.5539], ["Ti", "4a", 0, 0, 0.4841], ["Ti", "8b", 0.0011, 0.3334, 0.9841], ["Ti", "8b", 0.0055, 0.4221, 0.9835], ["O", "8b", 0.0637, 0.1181, 0.4372], ["O", "8b", 0.0564, 0.2976, 0.9746], ["O", "8b", 0.0813, 0.4608, 0.9418], ["O", "8b", 0.2044, 0.4163, 0.6589], ["O", "8b", 0.2134, 0.0717, 0.735], ["O", "8b", 0.2179, 0.1629, 0.1855], ["O", "8b", 0.2455, 0.007, 0.7143], ["O", "8b", 0.2394, 0.25, 0.2769], ["O", "8b", 0.2361, 0.3453, 0.2291]], "relaxed_in": "r²SCAN", "before_relaxation": {"source": "a calculated one from the Materials Project", "space_group": "Aea2", "cell": {"a": 5.472, "b": 48.876, "c": 5.516}, "sites": [["Ca", "8b", 0.009, 0.0397, 0], ["Bi", "8b", 0.0085, 0.1249, 0.0262], ["Bi", "8b", 0.0286, 0.2761, 0.4929], ["Ti", "4a", 0, 0, 0.4848], ["Ti", "8b", 0.0025, 0.3329, 0.9819], ["Ti", "8b", 0.0058, 0.4223, 0.9771], ["O", "8b", 0.0653, 0.1175, 0.4303], ["O", "8b", 0.0647, 0.2972, 0.9717], ["O", "8b", 0.0826, 0.4609, 0.9324], ["O", "8b", 0.1961, 0.4162, 0.6387], ["O", "8b", 0.2065, 0.0714, 0.7307], ["O", "8b", 0.2399, 0.1632, 0.2072], ["O", "8b", 0.2438, 0.007, 0.7121], ["O", "8b", 0.2479, 0.2493, 0.2354], ["O", "8b", 0.2479, 0.3451, 0.2182]]}}, "notes_on_the_results": {"notes": ["DFT reaches this structure both by itself and after a learned potential has taken the relaxation's first steps. No distortion of lower symmetry was looked for, except any that an order of spins or orbitals brings, so the crystal may be unstable against one.", "Through its 11 O, Ca shares faces with 5 Ca and 6 Ti, edges with 2 Ti, and corners with 8 Ca and 1 Bi. Through its 6 O, Bi1 shares a face with 1 Ti, edges with 3 Ti, and corners with 1 Ca, 4 Bi (Bi–O–Bi 105 to 109°) and 3 Ti. Through its 6 O, Bi2 shares edges with 6 Bi, and corners with 2 Bi (Bi–O–Bi 115°) and 2 Ti. Through its 6 O, Ti1 shares faces with 8 Ca, and corners with 6 Ti (Ti–O–Ti 151 to 160°). Through its 6 O, Ti2 shares a face with 1 Bi, edges with 2 Bi, and corners with 3 Bi and 5 Ti (Ti–O–Ti 147 to 159°). Through its 6 O, Ti3 shares faces with 2 Ca, edges with 2 Ca and 1 Bi, and corners with 2 Bi and 6 Ti (Ti–O–Ti 148 to 160°).", "The formation energy is relative to fcc Ca, rhombohedral Bi, ω-Ti (lower in r²SCAN than its usual form) and O₂ molecules.", "No moments survive from a start with parallel spins.", "The band gap is indirect, from a point near k = (0.17, 1, 0.19) to the zone-boundary point k = (0, 1, 0). At their nearest, the two edges' k-points lie 0.29 Å⁻¹ apart. The least direct gap lies at the zone-boundary point k = (0, 1, 0). Here k is in the reciprocal axes of the conventional cell.", "Its band edges weren't searched for again with spin–orbit coupling, so its gap with that may be too wide.", "Without spin–orbit coupling, a wide gap in r²SCAN of an oxide of Bi is typically within about 10% of the measured edge of absorption."]}, "run_times": {"relaxation_and_ground_state": ["The learned potential PET-MAD, first guess at the structure, which DFT may not use (58 atoms): 17 s on 4 vCPUs (AMD EPYC).", "r²SCAN single point, 4 runs (58 atoms): from 36 s (56 k-points) to 2.0 min (25 k-points, spin-polarised) on 16 vCPUs (Intel Xeon), summing to 3.9 min.", "r²SCAN relaxation, 2 runs (58 atoms, 8 steps): 57 s (25 k-points) and 58 s (24 k-points) on 16 vCPUs (Intel Xeon).", "r²SCAN single point with band energies, 3 runs (58 atoms, 25 k-points): from 26 s (bands at 7 k-points) to 2.0 min (bands at 46 k-points) on 16 vCPUs (Intel Xeon), summing to 3.6 min.", "r²SCAN+SOC single point with band energies (58 atoms, 24 k-points, bands at 13 k-points): 3.8 min on 16 vCPUs (Intel Xeon).", "Together these used 3.6 vCPU-hours."]}}